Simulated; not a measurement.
{"formula": "MgRuIrO6", "space_group": "P-31c", "property": "plasma frequency and Fermi velocity", "method": {"name": "r²SCAN", "program": "The DFT code and BoltzTraP2 26.3.1", "known_error": "In our tests on 28 metals, its plasma frequencies missed the measured ones by 13% in the median and were mostly too high, most of all in the magnets Fe and FeSn, at 1.7 and 2.6 times the measured."}, "notes": ["BoltzTraP2 interpolated the bands from 988 irreducible k-points. The sums over the Fermi surface are at 300 K, without spin–orbit coupling. The plasma frequency is Drude's, unscreened. All electrons are taken to have one mean free path λ, which isn't calculated. Correlations that make electrons heavier are left out.", "These are the figures of the magnetic order that is given, and can change much with that order.", "The remaining notes are on the crystal's structure and ground state.", "Without a U, r²SCAN can turn an insulating oxide or halide with moments into a metal.", "The magnetic orders were compared without spin–orbit coupling, which is strong on Ru and Ir, and can change which is lowest.", "r²SCAN can give a metal moments that are too large, or that the real one lacks, and can choose the wrong order."], "values": {"plasma_frequency_eV": 1.67, "rms_fermi_velocity_1e5_m_per_s": 1.62, "resistivity_times_mean_free_path_1e-16_ohm_m2": 30.6, "lowest_plasma_frequency_eV": 1.51, "highest_plasma_frequency_eV": 1.96, "resistivity_times_mean_free_path_along_best_axis_1e-16_ohm_m2": 22.9, "resistivity_times_mean_free_path_along_worst_axis_1e-16_ohm_m2": 36.8, "spin_polarisation_of_current_percent": 87}, "structure": {"cell": {"a": 4.981, "c": 8.495}, "sites": [["Mg", "2c", "1/3", "2/3", 0.25], ["Ru", "2b", 0, 0, 0], ["Ir", "2d", "2/3", "1/3", 0.25], ["O", "12i", 0.0098, 0.3357, 0.6234]], "relaxed_in": "r²SCAN", "starting_structure": "a calculated one from the Alexandria database"}, "ground_state": {"method": "r²SCAN", "program": "dft", "energy_above_hull_meV_per_atom": 89, "magnetic_order": "ferrimagnetic"}, "notes_on_the_results": {"notes": ["The plasma frequency is 1.51 eV in the ab plane and 1.96 along c, with a root mean square of 1.67.", "The resistivity times λ is 36.8 × 10⁻¹⁶ Ω m² in the ab plane and 22.9 along c, with a harmonic mean of 30.6.", "The mean plasma frequency is 1.61 eV for the majority spin and 0.43 eV for the minority spin, which add in squares. In these sums the two spins have 0.39 and 0.02 states per eV and atom, with root-mean-square velocities of 1.61 and 1.70 × 10⁵ m/s. With one relaxation time, the current's spin polarisation is 87%, in favour of the majority spin."]}, "run_times": {"this_property": ["r²SCAN single point with band energies, 8 runs (18 atoms, 600 k-points, spin-polarised): from 19 s (bands at 72 k-points) to 49 s (bands at 320 k-points) on 16 vCPUs (AMD EPYC), summing to 4.7 min.", "BoltzTraP2, band interpolation and Boltzmann transport, 4 runs (18 atoms, 13 bands): from 8 s (72 irreducible k-points) to 14 s (988 irreducible k-points) on 4 vCPUs (AMD EPYC), summing to 42 s.", "Together these used 77 vCPU-minutes."]}}